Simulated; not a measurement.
{"series": "Ions by the loss of Me from BMeClₙ, in the gas", "what_changes": "the number of Cl ligands, n", "about": "These values are gathered from the members' own records, and the series may have further members that aren't given here. A pair of members is compared in the methods that have both. The methods disagree on it if two put it in opposite orders, each by more than any stated margin, and it's otherwise too close to tell if one is within that margin. Signs are counted likewise. A percentage is null where the mean size is within the margin. Agreement between methods doesn't show that they're right.", "quantities": [{"quantity": "the threshold at 0 K of dissociative attachment, with the electron on what is lost, in eV", "methods_and_checks": ["A threshold is the least energy that an electron has to bring for the parts at rest, with no barrier or resonance calculated, and a negative one means that the step gives out energy. Single points in PySCF, in a triple-zeta basis with diffuse functions (quadruple zeta for CCSD(T)), on ωB97X-D3(BJ) structures, with a shared spin–orbit shift and, unless the value is vertical, zero-point energy. A member may never have been made. Each ion has the lowest form that any start reached. Other isomers weren't searched for, and may lie lower. Thresholds of attachment aren't checked against measurements."], "members": [{"member": "e⁻ + BMe → B + CH3⁻", "ωB97M-V": 4.0, "PBE0-D3(BJ)": 3.99, "r²SCAN-D4": 3.86, "B2GP-PLYP-D3(BJ)": 3.88, "CCSD(T)": 3.83}, {"member": "e⁻ + BMeCl → BCl + CH3⁻", "ωB97M-V": 2.65, "PBE0-D3(BJ)": 3.11, "r²SCAN-D4": 3.12, "B2GP-PLYP-D3(BJ)": 2.87, "CCSD(T)": 2.55}, {"member": "e⁻ + BMeCl2 → BCl2 + CH3⁻", "ωB97M-V": 4.56, "PBE0-D3(BJ)": 4.48, "r²SCAN-D4": 4.3, "B2GP-PLYP-D3(BJ)": 4.49, "CCSD(T)": 4.44}], "agreement": {"margin": 0.05, "all methods": {"on_each_member's_sign": {"agree": 3, "disagree": 0}, "on_each_pair's_order": {"agree": 3, "disagree": 0}}, "PBE0-D3(BJ) against ωB97M-V": {"on_each_member's_sign": {"agree": 3, "disagree": 0}, "on_each_pair's_order": {"agree": 3, "disagree": 0}, "mean_difference": 0.123, "mean_absolute_difference_as_percent_of_the_mean_size": 4.9, "mean_absolute_difference_in_changes_between_members_as_percent_of_their_mean_size": 28.3}, "r²SCAN-D4 against ωB97M-V": {"on_each_member's_sign": {"agree": 3, "disagree": 0}, "on_each_pair's_order": {"agree": 3, "disagree": 0}, "mean_difference": 0.0233, "mean_absolute_difference_as_percent_of_the_mean_size": 7.8, "mean_absolute_difference_in_changes_between_members_as_percent_of_their_mean_size": 38.2}, "B2GP-PLYP-D3(BJ) against ωB97M-V": {"on_each_member's_sign": {"agree": 3, "disagree": 0}, "on_each_pair's_order": {"agree": 3, "disagree": 0}, "mean_difference": 0.01, "mean_absolute_difference_as_percent_of_the_mean_size": 3.7, "mean_absolute_difference_in_changes_between_members_as_percent_of_their_mean_size": 17.8}, "CCSD(T) against ωB97M-V": {"on_each_member's_sign": {"agree": 3, "disagree": 0}, "on_each_pair's_order": {"agree": 3, "disagree": 0}, "mean_difference": -0.13, "mean_absolute_difference_as_percent_of_the_mean_size": 3.5, "mean_absolute_difference_in_changes_between_members_as_percent_of_their_mean_size": 3.7}}}, {"quantity": "the threshold at 0 K of dissociative ionisation, in eV", "methods_and_checks": ["A threshold is the least energy that an electron has to bring for the parts at rest, with no barrier or resonance calculated, and a negative one means that the step gives out energy. Single points in PySCF, in a triple-zeta basis with diffuse functions (quadruple zeta for CCSD(T)), on ωB97X-D3(BJ) structures, with a shared spin–orbit shift and, unless the value is vertical, zero-point energy. A member may never have been made. Each ion has the lowest form that any start reached. Other isomers weren't searched for, and may lie lower. The check that follows covers only the members that are marked as within it. On 16 measured thresholds of dissociative ionisation (of halomethanes, three hydrides and three carbonyls), ωB97M-V is off by a mean of 0.25 eV (2.1%), which passes the limit of 3% that was set beforehand, as do its trends."], "members": [{"member": "e⁻ + BMe → B⁺ + CH3 + 2 e⁻", "ωB97M-V": 12.3, "PBE0-D3(BJ)": 12.56, "r²SCAN-D4": 12.49, "B2GP-PLYP-D3(BJ)": 12.3, "CCSD(T)": 12.12}, {"member": "e⁻ + BMeCl → BCl⁺ + CH3 + 2 e⁻", "ωB97M-V": 12.64, "PBE0-D3(BJ)": 12.75, "r²SCAN-D4": 12.54, "B2GP-PLYP-D3(BJ)": 12.56, "CCSD(T)": 12.6}, {"member": "e⁻ + BMeCl2 → BCl2⁺ + CH3 + 2 e⁻", "ωB97M-V": 11.82, "PBE0-D3(BJ)": 11.85, "r²SCAN-D4": 11.65, "B2GP-PLYP-D3(BJ)": 11.74, "CCSD(T)": 11.84}], "agreement": {"margin": 0.05, "all methods": {"on_each_member's_sign": {"agree": 3, "disagree": 0}, "on_each_pair's_order": {"agree": 2, "disagree": 0, "too_close_to_tell": 1}}, "PBE0-D3(BJ) against ωB97M-V": {"on_each_member's_sign": {"agree": 3, "disagree": 0}, "on_each_pair's_order": {"agree": 3, "disagree": 0}, "mean_difference": 0.133, "mean_absolute_difference_as_percent_of_the_mean_size": 1.1, "mean_absolute_difference_in_changes_between_members_as_percent_of_their_mean_size": 28.0}, "r²SCAN-D4 against ωB97M-V": {"on_each_member's_sign": {"agree": 3, "disagree": 0}, "on_each_pair's_order": {"agree": 2, "disagree": 0, "too_close_to_tell": 1}, "mean_difference": -0.0267, "mean_absolute_difference_as_percent_of_the_mean_size": 1.3, "mean_absolute_difference_in_changes_between_members_as_percent_of_their_mean_size": 43.9}, "B2GP-PLYP-D3(BJ) against ωB97M-V": {"on_each_member's_sign": {"agree": 3, "disagree": 0}, "on_each_pair's_order": {"agree": 3, "disagree": 0}, "mean_difference": -0.0533, "mean_absolute_difference_as_percent_of_the_mean_size": 0.4, "mean_absolute_difference_in_changes_between_members_as_percent_of_their_mean_size": 9.8}, "CCSD(T) against ωB97M-V": {"on_each_member's_sign": {"agree": 3, "disagree": 0}, "on_each_pair's_order": {"agree": 3, "disagree": 0}, "mean_difference": -0.0667, "mean_absolute_difference_as_percent_of_the_mean_size": 0.7, "mean_absolute_difference_in_changes_between_members_as_percent_of_their_mean_size": 24.4}}}, {"quantity": "the threshold at 0 K of dissociative attachment, with the electron on what remains, in eV", "methods_and_checks": ["A threshold is the least energy that an electron has to bring for the parts at rest, with no barrier or resonance calculated, and a negative one means that the step gives out energy. Single points in PySCF, in a triple-zeta basis with diffuse functions (quadruple zeta for CCSD(T)), on ωB97X-D3(BJ) structures, with a shared spin–orbit shift and, unless the value is vertical, zero-point energy. A member may never have been made. Each ion has the lowest form that any start reached. Other isomers weren't searched for, and may lie lower. Thresholds of attachment aren't checked against measurements."], "members": [{"member": "e⁻ + BMe → B⁻ + CH3", "ωB97M-V": 3.73, "PBE0-D3(BJ)": 3.45, "r²SCAN-D4": 3.15, "B2GP-PLYP-D3(BJ)": 3.61, "CCSD(T)": 3.63}, {"member": "e⁻ + BMeCl → BCl⁻ + CH3", "ωB97M-V": 2.83, "PBE0-D3(BJ)": 2.92, "r²SCAN-D4": 2.79, "B2GP-PLYP-D3(BJ)": 2.89, "CCSD(T)": 2.73}, {"member": "e⁻ + BMeCl2 → BCl2⁻ + CH3", "ωB97M-V": 3.19, "PBE0-D3(BJ)": 3.25, "r²SCAN-D4": 3.08, "B2GP-PLYP-D3(BJ)": 3.21, "CCSD(T)": 3.06}], "agreement": {"margin": 0.05, "all methods": {"on_each_member's_sign": {"agree": 3, "disagree": 0}, "on_each_pair's_order": {"agree": 3, "disagree": 0}}, "PBE0-D3(BJ) against ωB97M-V": {"on_each_member's_sign": {"agree": 3, "disagree": 0}, "on_each_pair's_order": {"agree": 3, "disagree": 0}, "mean_difference": -0.0433, "mean_absolute_difference_as_percent_of_the_mean_size": 4.4, "mean_absolute_difference_in_changes_between_members_as_percent_of_their_mean_size": 41.1}, "r²SCAN-D4 against ωB97M-V": {"on_each_member's_sign": {"agree": 3, "disagree": 0}, "on_each_pair's_order": {"agree": 3, "disagree": 0}, "mean_difference": -0.243, "mean_absolute_difference_as_percent_of_the_mean_size": 7.5, "mean_absolute_difference_in_changes_between_members_as_percent_of_their_mean_size": 60.0}, "B2GP-PLYP-D3(BJ) against ωB97M-V": {"on_each_member's_sign": {"agree": 3, "disagree": 0}, "on_each_pair's_order": {"agree": 3, "disagree": 0}, "mean_difference": -0.0133, "mean_absolute_difference_as_percent_of_the_mean_size": 2.1, "mean_absolute_difference_in_changes_between_members_as_percent_of_their_mean_size": 20.0}, "CCSD(T) against ωB97M-V": {"on_each_member's_sign": {"agree": 3, "disagree": 0}, "on_each_pair's_order": {"agree": 3, "disagree": 0}, "mean_difference": -0.11, "mean_absolute_difference_as_percent_of_the_mean_size": 3.4, "mean_absolute_difference_in_changes_between_members_as_percent_of_their_mean_size": 3.3}}}]}